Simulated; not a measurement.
{"formula": "PdPO4·H2O", "space_group": "C2/c", "property": "band gap", "method": {"name": "HSE06, without phonons or spin–orbit coupling", "program": "dft", "known_error": "In our one test on a magnet of a 4d or 5d metal HSE06's gap was about 2 eV wider than the measured one, and in 44 magnetic insulators of 3d metals it missed by 0.7 eV on average."}, "notes": ["Whether the gap is direct is judged in the zone of the magnetic cell, which is twice as large as the crystal's primitive cell and folds its bands.", "Excitations within a partly filled d shell can absorb light far below this gap.", "The remaining notes are on the crystal's structure and ground state.", "r²SCAN can choose the wrong magnetic order, or give one to a crystal that really has none."], "structure": {"cell": {"a": 6.931, "b": 7.553, "c": 7.466, "beta": 112.26}, "sites": [["Pd", "4c", 0.25, 0.25, 0], ["H", "8f", 0.0901, 0.0298, 0.7047], ["P", "4e", 0, 0.4197, 0.25], ["O", "4e", 0, 0.8942, 0.25], ["O", "8f", 0.0161, 0.304, 0.0873], ["O", "8f", 0.1999, 0.4653, 0.8297]], "relaxed_in": "r²SCAN", "starting_structure": "a guess, made by putting other elements into another crystal's structure, and relaxing or resizing it with learned potentials"}, "values": {"band_gap_eV": 2.75, "gap_type": "indirect, but nearly direct", "least_direct_gap_eV": 2.77, "sizes_of_the_largest_moments_within_atomic_spheres_μB": {"Pd": 0.61}}, "ground_state": {"method": "r²SCAN", "program": "dft", "energy_above_hull_meV_per_atom": 0, "band_gap_eV": 1.24, "magnetic_order": "antiferromagnetic"}, "run_times": {"this_property": ["HSE06 single point with band energies (36 atoms, 3×3×3 k-mesh, bands at 8 k-points, spin-polarised): 77 s on 16 vCPUs (Intel Xeon)."]}}